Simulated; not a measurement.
{"material": "amorphous Si₀.₈Zn₀.₂O₁.₈ on 4H-SiC", "family": "amorphous insulators on GaN and silicon carbide", "design": {"channel": "4H-SiC", "host": "Si", "guest": "Zn", "share": 0.2, "nitrogen": 0}, "what": "one cell of amorphous Si₀.₈Zn₀.₂O₁.₈", "formula": "Zn8O72Si32", "method": "Quenched from the melt with the learned potential PET-MAD, which also gave the vibrations, and relaxed with its cell in r²SCAN (our DFT code). The gap with vibrations is from one snapshot, so its difference from the gap at rest is noisy. A gap is at Γ. It passes over one filled level for every 20 anions, and up to as many empty ones that are spread over fewer than ten atoms. The optical permittivity is from r²SCAN in VASP.", "check_against_measurements": {"summary": "Barriers for holes were compared with 18 photoemission values from three groups, mostly of simple oxides on GaN. A change of insulator within one group's values was 0.63 eV off, against 1.03 eV for predicting no change, but among the metal oxides alone it was hardly better than predicting no change. Barriers for electrons failed the same check (1.6 eV off, no better than no change), and oxynitrides, the interface's own dipole and the other properties are unchecked.", "properties": {"barrier for holes": {"bar": "missed, with an error in a change of 0.63 eV, where 0.5 was allowed and predicting no change gives 1.03", "least_change_taken_as_resolved": "0.65 eV"}}, "failed": {"barrier for electrons": "an error in a change of 1.63 eV, against a bar of 0.50 and 1.60 for predicting no change"}}, "known_limit": "Against 12 measured cases on GaN and SiC, ten of this method's conduction edges were within about 0.8 eV, as often high as low. MgO's was about 3 eV too low, and that of an oxide of Al and Ti 1.5 eV too high. So a change in the barrier for electrons between insulators was no better than predicting none.", "caveats": ["By our own rule, a cell is partly crystallised if its cations' strongest Bragg peak is over half a perfect crystal's. Glassy ones have 0.15 to 0.4 of it, and some lie between.", "The hybrid's gaps of these glasses can miss those of real films by about 2 eV either way. Silica's is 9.9 eV against a measured 8.9 (Afanas'ev and Stesmans, 2000), and MgO's barriers on GaN are 2.3 eV for holes and 0.1 for electrons, against a measured 1.2 and 2.8 (Supardan and colleagues, 2019)."], "quench_ps": 14.1, "partly_crystallised": false, "density_g_cm3": 2.424, "optical_permittivity_zz": 2.174, "gap_ev": {"r2scan": 4.714, "hse06": 5.981, "dielectric_dependent_pbe0": 8.932, "dielectric_dependent_pbe0_with_vibrations": 8.527}, "cations": {"Si": {"anions_around": 4.0, "median_bond_angstrom": 1.619}, "Zn": {"anions_around": 3.25, "median_bond_angstrom": 1.936}}, "largest_force_left_ev_angstrom": 0.049, "structure_from_learned_potential": {"lattice_angstrom": [[12.064, 0.0, 0.0], [0.0, 12.064, 0.0], [0.0, 0.0, 12.064]], "sites_fractional": [["O", 0.0677, 0.2854, 0.5703], ["O", 0.6126, 0.7645, 0.0977], ["O", 0.0274, 0.0323, 0.5541], ["Si", 0.941, 0.6416, 0.3347], ["Si", 0.2668, 0.9173, 0.8794], ["O", 0.0137, 0.3863, 0.7521], ["O", 0.2578, 0.4153, 0.392], ["Si", 0.5156, 0.4817, 0.8814], ["Si", 0.502, 0.4873, 0.538], ["O", 0.2078, 0.0283, 0.4207], ["Si", 0.2351, 0.1439, 0.75], ["O", 0.234, 0.5872, 0.0877], ["O", 0.0613, 0.4443, 0.1016], ["Si", 0.7626, 0.2351, 0.4135], ["Si", 0.5674, 0.0979, 0.4837], ["Si", 0.4848, 0.1594, 0.7164], ["Zn", 0.7885, 0.9855, 0.4461], ["O", 0.2822, 0.6131, 0.2953], ["Si", 0.6824, 0.3252, 0.7762], ["O", 0.5719, 0.2525, 0.7422], ["O", 0.6302, 0.4404, 0.8213], ["O", 0.4262, 0.3973, 0.6037], ["Zn", 0.6779, 0.8783, 0.6235], ["Si", 0.3172, 0.9109, 0.1279], ["O", 0.2265, 0.6098, 0.4985], ["O", 0.8698, 0.9329, 0.1516], ["O", 0.1349, 0.2096, 0.8012], ["Si", 0.7347, 0.4182, 0.5458], ["O", 0.3566, 0.2279, 0.7366], ["O", 0.265, 0.0407, 0.8266], ["O", 0.9783, 0.5267, 0.2808], ["O", 0.751, 0.8307, 0.3087], ["O", 0.81, 0.3537, 0.4561], ["O", 0.662, 0.196, 0.4933], ["O", 0.6904, 0.334, 0.092], ["Zn", 0.5117, 0.2428, 0.2909], ["Si", 0.5761, 0.891, 0.0683], ["O", 0.7621, 0.2599, 0.8562], ["O", 0.5096, 0.3686, 0.2133], ["O", 0.25, 0.9287, 0.0115], ["O", 0.5576, 0.8639, 0.7262], ["Si", 0.9381, 0.9868, 0.6492], ["O", 0.0927, 0.0942, 0.2454], ["O", 0.0165, 0.6696, 0.4432], ["O", 0.2905, 0.0074, 0.2166], ["O", 0.8097, 0.1458, 0.1271], ["Zn", 0.1136, 0.3618, 0.8671], ["Si", 0.3082, 0.6587, 0.1731], ["O", 0.2666, 0.2104, 0.3085], ["O", 0.5151, 0.6136, 0.8869], ["Zn", 0.9776, 0.09, 0.3393], ["O", 0.7128, 0.2516, 0.2888], ["O", 0.5566, 0.5869, 0.6135], ["O", 0.0029, 0.8908, 0.7164], ["O", 0.4266, 0.5418, 0.4434], ["Si", 0.8776, 0.8624, 0.2639], ["Si", 0.6809, 0.6424, 0.595], ["O", 0.2572, 0.3868, 0.1761], ["Si", 0.1204, 0.8293, 0.6956], ["O", 0.2202, 0.4086, 0.9589], ["O", 0.4381, 0.6433, 0.1473], ["Si", 0.7068, 0.715, 0.3607], ["O", 0.7694, 0.5459, 0.5683], ["O", 0.8525, 0.1381, 0.416], ["O", 0.8127, 0.0064, 0.9559], ["O", 0.3895, 0.8708, 0.8562], ["O", 0.1017, 0.7062, 0.6479], ["O", 0.0569, 0.5065, 0.5759], ["O", 0.8256, 0.9384, 0.5979], ["O", 0.407, 0.4345, 0.8131], ["Si", 0.0906, 0.3951, 0.6395], ["Si", 0.1628, 0.0162, 0.5448], ["Si", 0.5819, 0.4139, 0.112], ["Si", 0.3506, 0.375, 0.7111], ["O", 0.6287, 0.5407, 0.1296], ["O", 0.9203, 0.9384, 0.3641], ["Si", 0.9986, 0.4114, 0.2159], ["Zn", 0.8177, 0.1192, 0.8576], ["O", 0.9108, 0.0944, 0.7267], ["Si", 0.1957, 0.4572, 0.0779], ["O", 0.2231, 0.1072, 0.6229], ["Si", 0.7769, 0.2687, 0.1692], ["O", 0.0803, 0.3349, 0.2913], ["O", 0.4503, 0.9145, 0.1077], ["O", 0.1828, 0.8349, 0.8149], ["Si", 0.7883, 0.0179, 0.0842], ["Zn", 0.9957, 0.2211, 0.6955], ["O", 0.7446, 0.3522, 0.6603], ["Si", 0.0999, 0.6264, 0.5398], ["O", 0.492, 0.0617, 0.8061], ["O", 0.9483, 0.7482, 0.2513], ["O", 0.8089, 0.6282, 0.3597], ["O", 0.5845, 0.9055, 0.9344], ["O", 0.5082, 0.4192, 0.9999], ["O", 0.6331, 0.9804, 0.4938], ["O", 0.2798, 0.7897, 0.1715], ["Si", 0.506, 0.9296, 0.829], ["O", 0.5004, 0.118, 0.3715], ["O", 0.6732, 0.7312, 0.4913], ["O", 0.2231, 0.4028, 0.687], ["Si", 0.5692, 0.6553, 0.1642], ["Si", 0.2156, 0.3342, 0.2924], ["Si", 0.2137, 0.0844, 0.296], ["O", 0.4862, 0.1129, 0.5928], ["O", 0.887, 0.342, 0.1911], ["O", 0.7098, 0.7187, 0.6985], ["Zn", 0.5851, 0.7109, 0.7966], ["O", 0.5991, 0.6745, 0.2948], ["O", 0.6613, 0.9814, 0.119], ["O", 0.1895, 0.8962, 0.6], ["O", 0.6093, 0.4218, 0.4918], ["Si", 0.2975, 0.5432, 0.4063]]}, "structure_after_r2scan": {"lattice_angstrom": [[12.065, -0.124, -0.101], [-0.124, 11.935, 0.046], [-0.101, 0.046, 12.247]], "sites_fractional": [["O", 0.0663, 0.2806, 0.5714], ["O", 0.6054, 0.7655, 0.1023], ["O", 0.0259, 0.0324, 0.5593], ["Si", 0.9436, 0.6436, 0.3365], ["Si", 0.2674, 0.9153, 0.8785], ["O", 0.0206, 0.3849, 0.7492], ["O", 0.2566, 0.4156, 0.3941], ["Si", 0.5211, 0.48, 0.8771], ["Si", 0.5037, 0.4892, 0.5349], ["O", 0.199, 0.0253, 0.4199], ["Si", 0.2383, 0.1422, 0.7445], ["O", 0.2281, 0.5867, 0.0909], ["O", 0.0573, 0.4409, 0.1054], ["Si", 0.7612, 0.2388, 0.413], ["Si", 0.5671, 0.0976, 0.4853], ["Si", 0.4877, 0.158, 0.7158], ["Zn", 0.7892, 0.9872, 0.4478], ["O", 0.2779, 0.6157, 0.2971], ["Si", 0.6875, 0.3276, 0.7728], ["O", 0.5763, 0.2522, 0.7418], ["O", 0.6355, 0.4416, 0.8189], ["O", 0.4298, 0.3959, 0.5999], ["Zn", 0.6743, 0.884, 0.6258], ["Si", 0.3146, 0.9138, 0.1267], ["O", 0.2284, 0.6118, 0.4987], ["O", 0.8696, 0.9352, 0.1545], ["O", 0.1421, 0.2088, 0.7969], ["Si", 0.7355, 0.4221, 0.5436], ["O", 0.3611, 0.2266, 0.7319], ["O", 0.2671, 0.0374, 0.8198], ["O", 0.984, 0.5306, 0.2821], ["O", 0.7509, 0.8282, 0.3054], ["O", 0.8093, 0.3589, 0.4553], ["O", 0.6635, 0.197, 0.4934], ["O", 0.6886, 0.3325, 0.0924], ["Zn", 0.5078, 0.2388, 0.2887], ["Si", 0.5723, 0.8932, 0.072], ["O", 0.7712, 0.2633, 0.8496], ["O", 0.5042, 0.3603, 0.2034], ["O", 0.2515, 0.9314, 0.0083], ["O", 0.5613, 0.8648, 0.7339], ["Si", 0.9382, 0.9841, 0.6522], ["O", 0.0879, 0.0921, 0.2429], ["O", 0.0185, 0.6724, 0.4448], ["O", 0.2842, 0.0068, 0.2165], ["O", 0.8094, 0.148, 0.1352], ["Zn", 0.1216, 0.3616, 0.8627], ["Si", 0.3044, 0.6582, 0.1753], ["O", 0.2627, 0.2089, 0.3117], ["O", 0.5226, 0.6132, 0.8845], ["Zn", 0.9725, 0.0978, 0.333], ["O", 0.7072, 0.2534, 0.2903], ["O", 0.5597, 0.5878, 0.6116], ["O", 0.001, 0.8833, 0.7147], ["O", 0.4264, 0.5452, 0.443], ["Si", 0.8774, 0.8646, 0.2661], ["Si", 0.6837, 0.6463, 0.5919], ["O", 0.2531, 0.387, 0.1812], ["Si", 0.1196, 0.826, 0.6959], ["O", 0.2177, 0.4044, 0.9667], ["O", 0.4333, 0.6389, 0.152], ["Si", 0.7085, 0.711, 0.3589], ["O", 0.7724, 0.5504, 0.5689], ["O", 0.8517, 0.1431, 0.4127], ["O", 0.811, 0.0118, 0.9627], ["O", 0.3889, 0.8677, 0.8577], ["O", 0.1041, 0.7012, 0.6486], ["O", 0.059, 0.5025, 0.5706], ["O", 0.8239, 0.94, 0.5982], ["O", 0.4114, 0.434, 0.8071], ["Si", 0.0936, 0.3923, 0.6367], ["Si", 0.1596, 0.0159, 0.5443], ["Si", 0.5788, 0.4099, 0.1071], ["Si", 0.355, 0.3741, 0.7053], ["O", 0.6229, 0.5392, 0.1269], ["O", 0.9184, 0.9427, 0.3654], ["Si", 0.9977, 0.4131, 0.22], ["Zn", 0.8214, 0.1203, 0.8602], ["O", 0.9141, 0.0887, 0.7333], ["Si", 0.191, 0.4546, 0.082], ["O", 0.2257, 0.1085, 0.6184], ["Si", 0.7729, 0.2706, 0.174], ["O", 0.0774, 0.3335, 0.2946], ["O", 0.4482, 0.9209, 0.1102], ["O", 0.1815, 0.8316, 0.8148], ["Si", 0.7875, 0.0202, 0.0888], ["Zn", 0.9971, 0.2179, 0.697], ["O", 0.7445, 0.3548, 0.6566], ["Si", 0.1022, 0.6255, 0.5393], ["O", 0.4929, 0.0612, 0.8066], ["O", 0.9503, 0.7523, 0.2551], ["O", 0.8116, 0.626, 0.3596], ["O", 0.5819, 0.9086, 0.9406], ["O", 0.5111, 0.4131, 0.992], ["O", 0.6325, 0.9797, 0.4941], ["O", 0.2785, 0.7901, 0.1687], ["Si", 0.5062, 0.9285, 0.8333], ["O", 0.4958, 0.1183, 0.3764], ["O", 0.6754, 0.7303, 0.4858], ["O", 0.2279, 0.4019, 0.6817], ["Si", 0.565, 0.6522, 0.166], ["Si", 0.2128, 0.3337, 0.2959], ["Si", 0.2081, 0.0814, 0.2961], ["O", 0.4905, 0.11, 0.5948], ["O", 0.8819, 0.3468, 0.1996], ["O", 0.7116, 0.7254, 0.6929], ["Zn", 0.5919, 0.7105, 0.7936], ["O", 0.6002, 0.6664, 0.2943], ["O", 0.6606, 0.9832, 0.1228], ["O", 0.187, 0.896, 0.6019], ["O", 0.6101, 0.4261, 0.4879], ["Si", 0.2963, 0.5459, 0.4072]]}, "run_times": ["r²SCAN and HSE06 on the channel's crystal in our DFT code (8 atoms): 8 s on 16 vCPUs (Intel Xeon).", "melt, quench and vibrations of the glass with PET-MAD, 6 runs (112 atoms): 1,899 to 2,480 s each on 4 vCPUs (AMD EPYC).", "r²SCAN relaxation of the glass in our DFT code, 6 runs (112 atoms): 128 to 332 s each on 16 vCPUs (AMD EPYC).", "levels of the glass in our DFT code, once with HSE06 and twice with dielectric-dependent PBE0, 6 runs (112 atoms): 210 to 525 s each on 16 vCPUs (AMD EPYC, Intel Xeon).", "melt and quench of the insulator on the channel with PET-MAD, 10 runs (292 atoms): 626 to 8,616 s each on 16 vCPUs (AMD EPYC, Intel Xeon).", "r²SCAN relaxation of the stack in our DFT code, 10 runs (388 atoms): 151 to 370 s each on 16 vCPUs (AMD EPYC, Intel Xeon)."]}